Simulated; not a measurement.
{"formula": "La10MgTi7O30", "space_group": "P3", "property": "electric field gradients and quadrupole couplings", "method": {"name": "r²SCAN", "program": "dft", "known_error": "In our tests on 74 crystals, 83 quadrupole couplings of various elements lay typically 10% from the measured ones, and within 25% four times in five, though small ones can be far off."}, "notes": ["The gradients are for atoms at rest. Vzz is the tensor's principal value of largest size. A coupling is the size of eQVzz/h, for the isotope's tabulated quadrupole moment Q (Stone, IAEA, INDC(NDS)-0833, 2021). A site's number counts its element's sites in the structure's order.", "The remaining notes are on the crystal's structure and ground state.", "The gap in r²SCAN is typically 20 to 30% too narrow, by our tests."], "caution": "Some of these results are doubtful; see the notes after them.", "values": {"sites": {"La1": {"Vzz_1e21_V_per_m2": 6.07, "asymmetry": 0.0, "Vzz_axis": "along c", "isotope": "139La", "quadrupole_coupling_size_MHz": 30.2, "highest_NQR_line_MHz": 6.48}, "La2": {"Vzz_1e21_V_per_m2": 4.87, "asymmetry": 0.0, "Vzz_axis": "along c", "isotope": "139La", "quadrupole_coupling_size_MHz": 24.2, "highest_NQR_line_MHz": 5.19}, "La3": {"Vzz_1e21_V_per_m2": 12.8, "asymmetry": 0.0, "Vzz_axis": "along c", "isotope": "139La", "quadrupole_coupling_size_MHz": 63.9, "highest_NQR_line_MHz": 13.7}, "La4": {"Vzz_1e21_V_per_m2": 1.92, "asymmetry": 0.0, "Vzz_axis": "along c", "isotope": "139La", "quadrupole_coupling_size_MHz": 9.56, "highest_NQR_line_MHz": 2.05}, "La5": {"Vzz_1e21_V_per_m2": 8.56, "asymmetry": 0.0, "Vzz_axis": "along c", "isotope": "139La", "quadrupole_coupling_size_MHz": 42.7, "highest_NQR_line_MHz": 9.14}, "La6": {"Vzz_1e21_V_per_m2": 8.08, "asymmetry": 0.0, "Vzz_axis": "along c", "isotope": "139La", "quadrupole_coupling_size_MHz": 40.2, "highest_NQR_line_MHz": 8.62}, "La7": {"Vzz_1e21_V_per_m2": 5.75, "asymmetry": 0.0, "Vzz_axis": "along c", "isotope": "139La", "quadrupole_coupling_size_MHz": 28.6, "highest_NQR_line_MHz": 6.14}, "La8": {"Vzz_1e21_V_per_m2": 1.85, "asymmetry": 0.0, "Vzz_axis": "along c", "isotope": "139La", "quadrupole_coupling_size_MHz": 9.2, "highest_NQR_line_MHz": 1.97}, "La9": {"Vzz_1e21_V_per_m2": 6.75, "asymmetry": 0.0, "Vzz_axis": "along c", "isotope": "139La", "quadrupole_coupling_size_MHz": 33.6, "highest_NQR_line_MHz": 7.2}, "La10": {"Vzz_1e21_V_per_m2": 3.11, "asymmetry": 0.0, "Vzz_axis": "along c", "isotope": "139La", "quadrupole_coupling_size_MHz": 15.5, "highest_NQR_line_MHz": 3.32}, "Mg": {"Vzz_1e21_V_per_m2": 0.29, "asymmetry": 0.0, "isotope": "25Mg", "quadrupole_coupling_size_MHz": 1.41, "highest_NQR_line_MHz": 0.423}, "Ti1": {"Vzz_1e21_V_per_m2": 2.14, "asymmetry": 0.0, "isotope": "49Ti", "quadrupole_coupling_size_MHz": 12.8, "highest_NQR_line_MHz": 2.73}, "Ti2": {"Vzz_1e21_V_per_m2": 1.59, "asymmetry": 0.0, "isotope": "49Ti", "quadrupole_coupling_size_MHz": 9.5, "highest_NQR_line_MHz": 2.04}, "Ti3": {"Vzz_1e21_V_per_m2": 2.32, "asymmetry": 0.0, "isotope": "49Ti", "quadrupole_coupling_size_MHz": 13.8, "highest_NQR_line_MHz": 2.96}, "Ti4": {"Vzz_1e21_V_per_m2": 3.56, "asymmetry": 0.0, "isotope": "49Ti", "quadrupole_coupling_size_MHz": 21.3, "highest_NQR_line_MHz": 4.56}, "Ti5": {"Vzz_1e21_V_per_m2": 2.36, "asymmetry": 0.0, "isotope": "49Ti", "quadrupole_coupling_size_MHz": 14.1, "highest_NQR_line_MHz": 3.03}, "Ti6": {"Vzz_1e21_V_per_m2": 5.12, "asymmetry": 0.0, "isotope": "49Ti", "quadrupole_coupling_size_MHz": 30.6, "highest_NQR_line_MHz": 6.56}, "Ti7": {"Vzz_1e21_V_per_m2": 4.85, "asymmetry": 0.0, "isotope": "49Ti", "quadrupole_coupling_size_MHz": 29.0, "highest_NQR_line_MHz": 6.21}, "O1": {"Vzz_1e21_V_per_m2": -1.33, "asymmetry": 0.5, "isotope": "17O", "quadrupole_coupling_size_MHz": 0.825, "highest_NQR_line_MHz": 0.237}, "O2": {"Vzz_1e21_V_per_m2": -1.15, "asymmetry": 0.18, "isotope": "17O", "quadrupole_coupling_size_MHz": 0.709, "highest_NQR_line_MHz": 0.211}, "O3": {"Vzz_1e21_V_per_m2": 1.02, "asymmetry": 0.47, "isotope": "17O", "quadrupole_coupling_size_MHz": 0.632, "highest_NQR_line_MHz": 0.182}, "O4": {"Vzz_1e21_V_per_m2": 1.65, "asymmetry": 0.36, "isotope": "17O", "quadrupole_coupling_size_MHz": 1.02, "highest_NQR_line_MHz": 0.299}, "O5": {"Vzz_1e21_V_per_m2": -1.18, "asymmetry": 0.34, "isotope": "17O", "quadrupole_coupling_size_MHz": 0.733, "highest_NQR_line_MHz": 0.215}, "O6": {"Vzz_1e21_V_per_m2": -1.28, "asymmetry": 0.55, "isotope": "17O", "quadrupole_coupling_size_MHz": 0.791, "highest_NQR_line_MHz": 0.226}, "O7": {"Vzz_1e21_V_per_m2": 1.27, "asymmetry": 1.0, "isotope": "17O", "quadrupole_coupling_size_MHz": 0.789, "highest_NQR_line_MHz": 0.209}, "O8": {"Vzz_1e21_V_per_m2": 1.43, "asymmetry": 0.85, "isotope": "17O", "quadrupole_coupling_size_MHz": 0.886, "highest_NQR_line_MHz": 0.24}, "O9": {"Vzz_1e21_V_per_m2": 1.74, "asymmetry": 0.73, "isotope": "17O", "quadrupole_coupling_size_MHz": 1.08, "highest_NQR_line_MHz": 0.298}, "O10": {"Vzz_1e21_V_per_m2": -1.18, "asymmetry": 0.93, "isotope": "17O", "quadrupole_coupling_size_MHz": 0.727, "highest_NQR_line_MHz": 0.194}}}, "structure": {"cell": {"a": 5.571, "c": 22.079}, "sites": [["La", "1a", 0, 0, 0], ["La", "1a", 0, 0, 0.1788], ["La", "1a", 0, 0, 0.4845], ["La", "1a", 0, 0, 0.6727], ["La", "1b", "1/3", "2/3", 0.0781], ["La", "1b", "1/3", "2/3", 0.3892], ["La", "1b", "1/3", "2/3", 0.5634], ["La", "1b", "1/3", "2/3", 0.8919], ["La", "1c", "2/3", "1/3", 0.2877], ["La", "1c", "2/3", "1/3", 0.7829], ["Mg", "1a", 0, 0, 0.3332], ["Ti", "1a", 0, 0, 0.8358], ["Ti", "1b", "1/3", "2/3", 0.234], ["Ti", "1b", "1/3", "2/3", 0.7298], ["Ti", "1c", "2/3", "1/3", 0.1246], ["Ti", "1c", "2/3", "1/3", 0.4386], ["Ti", "1c", "2/3", "1/3", 0.622], ["Ti", "1c", "2/3", "1/3", 0.9438], ["O", "3d", 0.0046, 0.5688, 0.9787], ["O", "3d", 0.0072, 0.4306, 0.4802], ["O", "3d", 0.1063, 0.3413, 0.2794], ["O", "3d", 0.1084, 0.7747, 0.7837], ["O", "3d", 0.3278, 0.095, 0.0852], ["O", "3d", 0.3292, 0.2307, 0.5876], ["O", "3d", 0.3346, 0.1097, 0.8808], ["O", "3d", 0.3456, 0.2387, 0.3835], ["O", "3d", 0.4374, 0.4387, 0.1801], ["O", "3d", 0.4438, 0.0019, 0.6864]], "relaxed_in": "r²SCAN", "starting_structure": "a calculated one from the Materials Project"}, "ground_state": {"method": "r²SCAN", "program": "dft", "energy_above_hull_meV_per_atom": 16, "magnetic_order": "none"}, "notes_on_the_results": {"notes": ["Where the asymmetry is near 1, Vzz's sign and axis say little."]}, "run_times": {"this_property": ["r²SCAN single point with electric field gradients (48 atoms, 98 k-points): 40 s on 16 vCPUs (Intel Xeon)."]}}